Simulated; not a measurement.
{"formula": "Bi3SbTe6", "space_group": "R-3m", "property": "refractive index and optical absorption", "method": {"name": "r²SCAN+rVV10 by independent particles, moved to HSE06's gap, without excitons, local fields, phonons or spin–orbit coupling", "program": "dft", "known_error": "In our test on PbTe, whose gap spin–orbit coupling nearly closes, this method falsely made it a solar cell of 28% efficiency."}, "notes": ["Local fields would lower the index and the absorption most for light polarised perpendicular to its layers. In our tests on four layered semiconductors, that index less the one within the layers was 0.2 to 0.6 too high, so a large birefringence may be half the real one, and a small one many times too small or of the wrong sign. If p, d or f levels of Bi, Sb and Te form a band edge, spin–orbit coupling mixes them, which can brighten a weak or forbidden transition, though not one that parity forbids.", "The onsets share the error of HSE06's gap. In our tests on 56 compounds of Tl, Pb or Bi, HSE06 without spin–orbit coupling missed the measured gap by 0.5 eV on average, and was usually too wide.", "The remaining notes are on the crystal's structure and ground state.", "The ground state's band edges weren't searched for again with spin–orbit coupling, so its gap with that may be too wide. The ground state's two gaps alone don't show whether spin–orbit coupling has inverted the bands.", "Without spin–orbit coupling, the gap in r²SCAN+rVV10 of a compound of Pb, Bi or Po can be far wider than the real one, as it is in PbTe and Bi₂Te₃.", "With spin–orbit coupling a gap in r²SCAN+rVV10 is usually too narrow, unless the bands are inverted, so it needn't be nearer the real one than the gap without."], "caution": "Some of these results are doubtful; see the notes after them.", "structure": {"cell": {"a": 8.737, "c": 31.327}, "sites": [["Bi", "18h", 0.1659, 0.8341, 0.7316], ["Sb", "6c", 0, 0, 0.3972], ["Te", "3a", 0, 0, 0], ["Te", "6c", 0, 0, 0.2126], ["Te", "9e", 0.5, 0, 0], ["Te", "18h", 0.162, 0.838, 0.5481]], "relaxed_in": "r²SCAN+rVV10", "starting_structure": "an ordered model of a disordered alloy, made by putting other elements into a structure from the Materials Project or the Crystallography Open Database and relaxing it with the learned potential PET-OMat"}, "values": {"refractive_index_at_long_wavelengths": 5.23, "electronic_permittivity": 27.3, "refractive_index_at_589_nm": 6.72, "refractive_index_at_589_nm_by_polarisation": {"across c": 6.29, "along c": 7.68}, "birefringence_at_long_wavelengths": 0.298, "birefringence_at_589_nm": 1.397, "abbe_number": null, "onset_of_direct_absorption_at_1_per_μm_eV": 0.96, "onset_above_band_gap_eV": 0.24, "onset_of_direct_absorption_at_10_per_μm_eV": 1.24, "direct_absorption_at_589_nm_per_μm": 88, "efficiency_of_an_ideal_solar_cell_0.5_μm_thick_by_direct_absorption_percent": 20.5}, "ground_state": {"method": "r²SCAN+rVV10", "program": "dft", "energy_above_hull_meV_per_atom": 0, "magnetic_order": "none"}, "notes_on_the_results": {"notes": ["Spin–orbit coupling takes much of HSE06's gap, so this spectrum, which lacks it, may be far from the real one.", "Every transition is moved up by 0.16 eV, which makes the least direct gap 0.71 eV, as in HSE06. That is also its band gap.", "The transition across r²SCAN+rVV10's least direct gap, at Γ, is weak: its Kane energy 2|p|²/m is 0.53 eV, as a mean over polarisations (0.00 across c and 1.6 along c). The first transition at that point whose mean Kane energy is 1 eV or more lies 0.28 eV higher.", "The polarisations' onsets lie close together: their spread, from where one reaches 1 per μm to where all do, is 0.01 eV.", "Up to 8 eV, the mean ε₂, smoothed, has peaks of 61 at 2.2 eV and 6.0 at 7.3 eV.", "Light of 589 nm lies above the direct gap, so the index there is the real part of a complex one, which we haven't tested and which can change fast with the wavelength. The mean index doesn't rise from 656 nm to 486, where it is 6.91 and 4.29, so it has no Abbe number.", "Sunlight (AM1.5G) offers 60.0 mA/cm² above the band gap of 0.71 eV, of which a film 500 nm thick on a mirror, with no reflection at its front, absorbs 51.5. With only the radiative loss of a perfect absorber with that gap, a film's efficiency would be 20.5%.", "Spin–orbit coupling, which is left out, narrows the least direct gap by 0.54 eV, and may move the onsets by as much. A solar cell's efficiency could be far from this one.", "Spin–orbit coupling may invert these bands, which would make this spectrum's edge false."]}, "run_times": {"this_property": ["HSE06 single point with band energies (20 atoms, 25 k-points, bands at 5 k-points): 45 s on 32 vCPUs (AMD EPYC).", "r²SCAN+rVV10 single point with independent-particle optics, 2 runs (20 atoms, 4×4×4 k-mesh): 27 s (1 k-point for the optics, 34 empty bands) and 22 min (118 empty bands) on 16 vCPUs (AMD EPYC).", "Together these used 6.3 vCPU-hours."]}}